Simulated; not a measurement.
{"formula": "Eu2FeSbO7", "space_group": "Imma", "property": "Mössbauer parameters", "of": {"nucleus": "121Sb"}, "method": {"name": "r²SCAN", "program": "dft", "known_error": "In our tests its isomer shifts missed 16 measured ones by 0.5 mm/s on average, and its quadrupole couplings missed 83 measured ones of various elements, three of them Sb's, by 10% in the median."}, "notes": ["The parameters are for atoms at rest. Velocities are for the γ ray of 37.13 keV. They are calculated without the U, on the structure and in the magnetic order that r²SCAN+U gave. The coupling is eQVzz, for the ground level's tabulated quadrupole moment Q of −543 mb (Stone, IAEA, INDC(NDS)-0833, 2021).", "The hyperfine field rests on the calculated magnetic order, leaves out its orbital and dipolar parts, and isn't given as a value. At Sb in Pd₂MnSb it was 15% too large (Phys. Rev. C 13, OSTI 7362589).", "The isomer shift is against InSb, from the density at the nucleus by a straight line that is fitted to the measured shifts of 16 sites. In our tests that line put InSb itself at +0.47 mm/s, and not at zero. How well it ranks similar crystals hasn't been tested.", "Spin–orbit coupling is left out, which can move the gradients at and beside Eu and Sb. In our tests it moved some heavy elements' by next to nothing, and Bi's in Bi₂Se₃ by over half.", "The gradients are those of the magnetic state, whose order, uneven filling of the orbitals or slight distortion can give a site a gradient or an asymmetry that the structure's symmetry forbids.", "The remaining notes are on the crystal's structure and ground state.", "r²SCAN puts Eu's filled 4f levels too high, which narrows the gap of a compound of divalent Eu or closes it, and its volume can be 5% too small. It also binds trivalent Eu too weakly, by about 0.6 eV for each Eu atom beyond its usual error, in our test against measurement.", "Beside the open 4f shell of trivalent Ce, Eu or Yb, the gap in r²SCAN+U usually opens at the 4f levels, and was 4 to 8 times too narrow in our tests on five oxides.", "r²SCAN+U can choose the wrong magnetic order, or give one to a crystal that really has none."], "caution": "The crystal's structure or ground state is in some doubt; see the notes after the results.", "values": {"sites": {"Sb": {"isomer_shift_mm_per_s": 7.84, "quadrupole_coupling_mm_per_s": -5.41, "Vzz_1e21_V_per_m2": 12.3, "asymmetry": 0.35, "Vzz_axis": "along b", "contact_hyperfine_field_T": null}}}, "structure": {"cell": {"a": 7.268, "b": 7.387, "c": 10.327}, "sites": [["Eu", "4a", 0, 0, 0], ["Eu", "4c", 0.25, 0.25, 0.25], ["Fe", "4d", 0.25, 0.25, 0.75], ["Sb", "4b", 0, 0, 0.5], ["O", "4e", 0, 0.25, 0.1271], ["O", "4e", 0, 0.25, 0.4242], ["O", "4e", 0, 0.25, 0.8349], ["O", "16j", 0.2007, 0.0395, 0.6252]], "relaxed_in": "r²SCAN+U (U = 2.5 eV on Fe)", "starting_structure": "a calculated one from the Materials Project"}, "ground_state": {"method": "r²SCAN+U", "program": "dft", "energy_above_hull_meV_per_atom": 0, "magnetic_order": "ferrimagnetic"}, "notes_on_the_results": {"notes": ["At Sb the calculation gives a contact hyperfine field of +7.1 T, counted as positive along the crystal's net spin moment.", "By Löwdin's projections, Sb's valence shell holds 0.97 s and 1.76 p electrons, of which the p orbital along the axis of Vzz holds 0.58 electrons, and the two across it 0.59 each on average. These counts move charge from anions to cations, so they compare only between sites with like neighbours, and to about 0.03 electron. In our tests an imbalance of under 0.2 electron followed the gradient poorly. In a few test crystals an s electron was worth about −19 mm/s of shift, and a p electron +1.", "The remaining notes are on the crystal's structure and ground state.", "Its Eu has a moment of about 6 μB, which marks it as trivalent, or nearly so. The real trivalent ion has no moment in its ground state, since its orbital moment, which is left out here, cancels its spin. r²SCAN+U also puts its one empty majority-spin 4f level at or just above the Fermi level, which closes any real gap or makes it far too narrow.", "In its magnetic order, a distortion shifts atoms by up to 0.01 Å, which is averaged out in the structure that is given.", "The electrons with a U may settle in several states, and this is the lowest that a search found in this cell."]}, "run_times": {"this_property": ["r²SCAN single point, 3 runs (22 atoms, spin-polarised): from 32 s (45 k-points) to 5.4 min (7×7×7 k-mesh) on 16 vCPUs, summing to 10 min.", "r²SCAN single point with electric field gradients, 2 runs (22 atoms, spin-polarised): 4.9 min (700 k-points) and 5.7 min (7×7×7 k-mesh) on 16 vCPUs.", "Together these used 5.6 vCPU-hours."]}}